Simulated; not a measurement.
{"subject": "Diffusion of one Co adatom on Ir(111) with a quarter monolayer of S", "series": ["Adatoms on Ir(111) with a quarter monolayer of S, in which the adatom changes", "Co adatoms on Ir(111), with a quarter monolayer of an adsorbate, in which the adsorbate changes"], "substrate": "The cell has Ir₆₄S₄ and one adatom, in 10.84 × 10.84 Å at 60°, and is 23.7 Å high. It was cut from the fcc crystal (a = 3.834 Å in r²SCAN+rVV10), with close-packed rows along x, and its lowest 32 atoms are held. The added element's arrangement is a chosen model, p(2×2) and begun in the fcc hollows, and wasn't compared with others, such as mixed, clustered or misfitted ones. The clean slab was relaxed in each semilocal method, also from one random shake, which found nothing lower by over 0.02 eV. The lowest site's slab was also relaxed without its adatom. It ended under that clean slab, by 0.10 eV in r²SCAN+rVV10 (with atoms moved by up to 1.6 Å), 0.09 eV in PBEsol (with atoms moved by up to 1.6 Å) and 0.07 eV in RPBE (with atoms moved by up to 1.6 Å). So there adsorption energies count from that reconstructed layer, which this cell's size may select, and whose arrangement the site may or may not share. The clean surface's other values, the changes from it and the names of places are of the first structure. No other reconstruction was tried, whatever the real face does.", "method": {"r²SCAN+rVV10": "Plane-wave PAW in the DFT code, with a cutoff of 570 eV (the middle of a smooth one), 3 × 3 k-points centred on Γ, Gaussian smearing of 0.15 eV extrapolated to zero, and a dipole correction. Spin is collinear, with a free moment. Each site and saddle is converged to 0.03 eV/Å on DFT's own forces, and each saddle's DFT curvature along its path is negative or nearly zero, unless a doubt says otherwise. Forces had an SCF tolerance of 1e-6 eV an atom, which is looser than the default. Each energy had the default, and the program's search for lower electronic states.", "PBEsol": "Converged in the same way at its own lattice constant (-0.1%), with a cutoff of 420 eV. Its points began at r²SCAN+rVV10's, and it had no search of its own for other sites or paths.", "RPBE": "Converged in the same way at its own lattice constant (+1.4%), with a cutoff of 420 eV. Its points began at r²SCAN+rVV10's, and it had no search of its own for other sites or paths.", "search": "The learned potential PET-OMat-S v1.0.0, corrected to this case's 267 r²SCAN+rVV10 points, proposed the structures. From 10 unlike places it found 36 sites and traced 204 paths between sites. Exchange with the surface's atoms isn't covered. Every energy here is DFT's, but which sites a saddle joins, and the stability of each point in other directions, rest on that corrected potential.", "left_out": "The energies have no zero-point or thermal part, and no spin–orbit coupling. The cell is neutral, and the surface has no defects but those named."}, "known_errors": ["No measurement on a strained, capped, alloyed or partly covered metal was compared. Against 87 measured barriers on flat faces, mostly of metals, r²SCAN+rVV10's median error is 26% (0.08 eV), more often too high than too low, which misses our mark of 20%. Between cases that share an adatom or a substrate and differ by over 0.1 eV, it has the right order in 169 of 186 pairs, with a mean error of 47% of the mean difference. The measurements have errors too, and those of different laboratories sometimes differ severalfold. On the 67 that all three have, the median errors are 25% in r²SCAN+rVV10, 26% in PBEsol and 19% in RPBE.", "Against 26 measured adsorption energies of metal atoms, nearly all on metals, r²SCAN+rVV10's median error is 26% (0.53 eV; always guessing the measured median gives 15%), and it binds too strongly in 21. That misses our mark of 10%.", "A harder search from other starts, begun on another potential, was made for 24 random cases of this sort. It changed none of 31 barriers by over 0.03 eV, and 2 more had a value in only one of the searches. Rearranged structures are only met by chance, and it met one over 0.1 eV below the usual search's lowest in 1 of those cases. In one its lowest site was 1.6 eV (20%) higher.", "In 15 random cases on flat metals, two more layers with a finer k-mesh and more vacuum changed barriers by a mean of 0.01 eV (2% of their mean size) and at most 0.03 eV, and adsorption energies by a mean of 0.04 eV (1% or less of their mean size) and at most 0.14 eV. In 1 case the larger cell gave no barrier. In one more the two cells' lowest sites were unlike structures, 2.8 eV apart.", "In 11 random cases on flat metals, a wider cell changed barriers by a mean of 0.01 eV (3% of their mean size) and at most 0.07 eV, and adsorption energies by a mean of 0.04 eV (1% of their mean size) and at most 0.11 eV. In one more the two cells' lowest sites were unlike structures, 1.1 eV apart."], "meanings": "An adsorption energy is from the clean slab and the free atom, and is negative where the atom binds. A barrier for hopping is the highest saddle on the lowest route that was found from the adatom's lowest site to a copy of it, less that site's energy. A structure counts as rearranged, and not as a site, if an atom of the slab has left its place, or if the adatom lies over 2 Å below where it would touch the slab from above (by covalent radii). The capping S isn't counted in that height, so a site may lie between the caps or under them. At a site the S may have moved to the next hollow, but not off the slab.", "doubts": ["Some of these results are doubtful; see the notes after them."], "energies_eV": {"barrier for hopping, in the easiest direction": {"r²SCAN+rVV10": 0.674, "PBEsol": 0.638, "RPBE": 0.602}, "adsorption energy": {"r²SCAN+rVV10": -3.833, "PBEsol": -4.277, "RPBE": -3.074}, "adsorption energy in the rearranged structure": {"r²SCAN+rVV10": -3.857}}, "agreement_between_methods": ["The barrier for hopping spans 0.072 eV among these 3 methods, or 11% of their mean size.", "The adsorption energy spans 1.203 eV among these 3 methods, or 32% of their mean size.", "They agree on the sign of each energy that more than one of them gives."], "rates_per_second": {"about": "At 25, 100, 250 and 400 °C, for crossing one copy of that saddle from the site that its barrier counts from, by transition-state theory with no tunnelling or recrossing. The prefactors haven't been checked against measurements, and an error of 0.1 eV in a barrier changes a rate 49-fold at 25 °C and 5.6-fold at 400 °C.", "hopping, in the easiest direction": {"prefactor": "6.2e12, 7.8e12, 1.1e13, 1.4e13 (assumed to be kT/h, so these rates may be tenfold off or more)", "r²SCAN+rVV10": "2.5e1, 6.1e3, 3.5e6, 1.3e8", "PBEsol": "1.0e2, 1.9e4, 7.8e6, 2.3e8", "RPBE": "4.1e2, 5.8e4, 1.7e7, 4.4e8", "fastest_over_slowest": "16, 9.4, 4.9, 3.5"}}, "routes_in_r²SCAN+rVV10": {"barrier for hopping, in the easiest direction": "Routes of this height span the whole plane. On the corrected potential one of them has 4 moves, of 0.0, 2.5, 0.0 and 3.0 Å, and advances by (-5.4, 0.0) Å. A move of under 0.3 Å is the surface's own rearrangement, such as a dimer's flip. At its highest saddle it is mostly the surface's atoms that move."}, "sites_and_saddles_in_r²SCAN+rVV10": {"lowest site": {"nearest_neighbours_A": "1 Ir at 2.46, 1 Ir at 2.47, 1 S at 2.51, 1 Ir at 2.56", "height_over_the_clean_slab's_outermost_atom_A": 0.22, "most_displaced_atom_of_the_slab": "S, by 1.57 Å, with its neighbours 2 Ir at 2.29, 1 Ir at 2.30 Å", "adatom's_Bader_charge_e": 0.57, "adatom's_Hirshfeld_moment_muB": 2.16, "cell's_moment_muB": 2.44, "change_in_the_work_function_eV": -0.48, "atoms_around_the_adatom_A": "Co 0.00 0.00 0.00; Ir 0.19 1.52 -1.92; Ir -1.25 -0.93 -1.91; S -1.23 2.18 -0.15; Ir 1.49 -0.83 -1.91; Ir -2.59 1.46 -1.88; Ir 0.11 -3.20 -1.84; Ir 2.84 1.47 -1.87"}, "saddle of the hop": {"energy_over_the_lowest_site_eV": 0.674, "nearest_neighbours_A": "1 Ir at 2.46, 1 Ir at 2.47, 1 S at 2.53, 1 Ir at 2.55", "height_over_the_clean_slab's_outermost_atom_A": 0.23, "most_displaced_atom_of_the_slab": "S, by 1.56 Å, with its neighbours 2 Ir at 2.29, 1 Ir at 2.30 Å", "adatom's_Bader_charge_e": 0.57, "adatom's_Hirshfeld_moment_muB": 2.16, "cell's_moment_muB": 2.33, "change_in_the_work_function_eV": -0.45, "adatom's_rough_share_of_the_motion_along_the_path": 0.0, "atoms_around_the_adatom_A": "Co 0.00 0.00 0.00; Ir 0.16 1.53 -1.92; Ir -1.26 -0.90 -1.92; S -1.26 2.19 -0.16; Ir 1.47 -0.82 -1.92; Ir -2.63 1.46 -1.88; Ir 2.81 1.47 -1.87; Ir 0.09 -3.19 -1.86"}, "other site 1": {"energy_over_the_lowest_site_eV": 0.021, "nearest_neighbours_A": "1 Ir at 2.46, 1 Ir at 2.47, 1 S at 2.54, 1 Ir at 2.55", "height_over_the_clean_slab's_outermost_atom_A": 0.22, "most_displaced_atom_of_the_slab": "S, by 1.56 Å, with its neighbours 2 Ir at 2.29, 1 Ir at 2.30 Å", "adatom's_Bader_charge_e": 0.57, "adatom's_Hirshfeld_moment_muB": 2.15, "cell's_moment_muB": 2.38, "change_in_the_work_function_eV": -0.47, "atoms_around_the_adatom_A": "Co 0.00 0.00 0.00; Ir 1.41 -0.63 -1.92; Ir -1.42 -0.66 -1.92; S 1.27 -2.19 -0.15; Ir 0.04 1.68 -1.91; Ir -0.04 -3.01 -1.88; Ir -2.70 1.67 -1.84; Ir 2.69 1.70 -1.86"}, "other site 2": {"energy_over_the_lowest_site_eV": 0.063, "nearest_neighbours_A": "1 Ir at 2.45, 1 Ir at 2.52, 1 Ir at 2.55", "height_over_the_clean_slab's_outermost_atom_A": 0.26, "most_displaced_atom_of_the_slab": "S, by 1.57 Å, with its neighbours 2 Ir at 2.29, 1 Ir at 2.30 Å", "adatom's_Bader_charge_e": 0.6, "adatom's_Hirshfeld_moment_muB": 2.15, "cell's_moment_muB": 2.29, "change_in_the_work_function_eV": -0.51, "atoms_around_the_adatom_A": "Co 0.00 0.00 0.00; Ir -1.28 -0.69 -1.97; Ir 1.52 -0.70 -1.88; Ir 0.09 1.63 -1.95; S -1.17 -2.25 -0.20; S 2.89 -1.54 -0.23; Ir -2.56 1.63 -1.90; Ir 0.13 -3.09 -1.93; Ir 2.84 1.65 -1.92"}, "other site 3": {"energy_over_the_lowest_site_eV": 0.079, "nearest_neighbours_A": "1 Ir at 2.46, 1 Ir at 2.48, 1 S at 2.54, 1 Ir at 2.55", "height_over_the_clean_slab's_outermost_atom_A": 0.23, "most_displaced_atom_of_the_slab": "S, by 1.58 Å, with its neighbours 2 Ir at 2.29, 1 Ir at 2.30 Å", "adatom's_Bader_charge_e": 0.57, "adatom's_Hirshfeld_moment_muB": 2.16, "cell's_moment_muB": 2.45, "change_in_the_work_function_eV": -0.48, "atoms_around_the_adatom_A": "Co 0.00 0.00 0.00; Ir 0.13 1.52 -1.94; Ir -1.27 -0.90 -1.93; S -1.26 2.20 -0.16; Ir 1.48 -0.82 -1.91; Ir -2.62 1.48 -1.88; Ir 0.10 -3.18 -1.85; Ir 2.84 1.48 -1.86; S 2.83 3.07 -0.20"}, "rearranged structure": {"energy_over_the_lowest_site_eV": -0.024, "nearest_neighbours_A": "1 S at 2.45, 2 Ir at 2.48, 1 Ir at 2.58", "height_over_the_clean_slab's_outermost_atom_A": 0.27, "most_displaced_atom_of_the_slab": "S, by 2.65 Å, with its neighbours 1 Ir at 2.30, 2 Ir at 2.32 Å", "adatom's_Bader_charge_e": 0.62, "adatom's_Hirshfeld_moment_muB": 2.14, "cell's_moment_muB": 2.35, "change_in_the_work_function_eV": -0.47, "atoms_around_the_adatom_A": "Co 0.00 0.00 0.00; S -1.18 2.14 -0.19; Ir -1.17 -0.95 -1.96; Ir 0.21 1.48 -1.98; Ir 1.52 -0.90 -1.89; S 2.92 -0.07 -0.23; Ir -2.55 1.41 -1.92; Ir 0.16 -3.26 -1.90; Ir 2.93 1.48 -1.92"}}, "clean_surface": {"work_function_eV": {"r²SCAN+rVV10": 5.2, "PBEsol": 5.09, "RPBE": 4.99}}, "free_atom": {"moment_muB": {"r²SCAN+rVV10": 3.0, "PBEsol": 3.0, "RPBE": 3.0}}, "notes_on_the_results": {"doubts": ["The search in r²SCAN+rVV10 ended with a site or path that DFT hadn't converged and that might change a barrier.", "The search in r²SCAN+rVV10 stopped at its limit of paths or time, with rival routes untraced, so a barrier may be too high, and the direction that is called the easiest is only the easiest that was found.", "The search met a structure in which the atom has gone beneath the surface, or displaced or reacted with its atoms, and which is 0.02 eV lower in r²SCAN+rVV10. So any barriers are those of a metastable adatom, and the barrier to that structure, which wasn't calculated, may be lower."]}, "run_times": ["r²SCAN+rVV10 relaxation of a bulk metal in the DFT code (1 atoms): 12 s on 8 vCPUs (AMD EPYC).", "r²SCAN+rVV10 relaxation of a clean slab (68 atoms): 721 s on 16 vCPUs (AMD EPYC).", "search for sites and paths on the learned potential PET-OMat-S v1.0.0 (69 atoms): 476 s on 8 vCPUs (Intel Xeon).", "r²SCAN+rVV10 single points that steer the search in the DFT code, 83 runs (69 atoms): 20 to 42 s each on one H100.", "search for sites and paths on the learned potential PET-OMat-S v1.0.0, corrected to the DFT points so far (69 atoms): 655 s on 8 vCPUs (AMD EPYC).", "search for sites and paths on the learned potential PET-OMat-S v1.0.0, corrected to the DFT points so far, 13 runs (69 atoms): 1,174 to 12,047 s each on 16 vCPUs (AMD EPYC, Intel Xeon).", "r²SCAN+rVV10 points that settle a minimum, and its search for lower states, in the DFT code, 7 runs (69 atoms): 61 to 172 s each on one H100.", "r²SCAN+rVV10 points that settle a saddle, and its search for lower states, in the DFT code, 21 runs (69 atoms): 67 to 169 s each on one H100.", "r²SCAN+rVV10 single point of a clean slab, with the search for lower states, in the DFT code (68 atoms): 1,242 s on 16 vCPUs (Intel Xeon).", "r²SCAN+rVV10 states of a free atom in the DFT code (1 atoms): 275 s on 8 vCPUs (AMD EPYC).", "PBEsol relaxation of a bulk metal in the DFT code (1 atoms): 8 s on 8 vCPUs (AMD EPYC).", "PBEsol relaxation of a clean slab, 2 runs (68 atoms): 19 to 321 s each on 16 vCPUs (AMD EPYC, Intel Xeon).", "PBEsol single point of a clean slab, with the search for lower states, in the DFT code (68 atoms): 441 s on 16 vCPUs (Intel Xeon 6975P-C).", "PBEsol states of a free atom in the DFT code (1 atoms): 26 s on 8 vCPUs (AMD EPYC).", "PBEsol points that settle a saddle, and its search for lower states, in the DFT code, 3 runs (69 atoms): 33 to 37 s each on one H100.", "PBEsol points that settle a minimum, and its search for lower states, in the DFT code, 3 runs (69 atoms): 33 to 44 s each on one H100.", "RPBE relaxation of a bulk metal in the DFT code (1 atoms): 9 s on 8 vCPUs (AMD EPYC).", "RPBE relaxation of a clean slab, 2 runs (68 atoms): 25 to 428 s each on 16 vCPUs (AMD EPYC, Intel Xeon 6975P-C).", "RPBE single point of a clean slab, with the search for lower states, in the DFT code (68 atoms): 285 s on 16 vCPUs (Intel Xeon).", "RPBE states of a free atom in the DFT code (1 atoms): 30 s on 8 vCPUs (AMD EPYC).", "RPBE points that settle a saddle, and its search for lower states, in the DFT code, 3 runs (69 atoms): 39 to 53 s each on one H100.", "RPBE points that settle a minimum, and its search for lower states, in the DFT code, 3 runs (69 atoms): 32 to 47 s each on one H100.", "r²SCAN+rVV10 relaxation of a clean slab (68 atoms): 14 s on one H100.", "r²SCAN+rVV10 single point of a clean slab, with the search for lower states, in the DFT code (68 atoms): 62 s on one H100.", "PBEsol relaxation of a clean slab (68 atoms): 10 s on one H100.", "PBEsol single point of a clean slab, with the search for lower states, in the DFT code (68 atoms): 23 s on one H100.", "RPBE relaxation of a clean slab (68 atoms): 14 s on one H100.", "RPBE single point of a clean slab, with the search for lower states, in the DFT code (68 atoms): 20 s on one H100."]}